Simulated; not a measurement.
{"formula": "MnSn3Se4", "space_group": "Cmmm", "property": "Bader charges", "method": {"name": "r²SCAN+rVV10, with Bader's analysis of the density", "program": "our DFT code", "known_error": "In our tests on over 100 crystals, our DFT code's and VASP's mean charges of an element differed by 0.01 e in the median, and by about 0.3 e at most, in perchlorates, where our DFT code's match a calculation with all the electrons."}, "notes": ["A Bader charge is not an oxidation state: in a salt it's usually smaller, and in an alloy it also counts how the atoms share the space.", "Our own script averages the atoms' charges, and gives any maximum of the density on a bond between two like atoms of a non-metal or metalloid to those atoms.", "Electrons between the atoms, as in an electride, count as an atom's unless the density has a maximum there.", "The values leave out spin–orbit coupling.", "The remaining notes are on the crystal's structure and ground state.", "The ground state's two gaps alone don't show whether spin–orbit coupling has inverted the bands.", "r²SCAN+rVV10 can give a metal moments that are too large, or that the real one lacks, and can choose the wrong order."], "caution": "The crystal's structure or ground state is in some doubt; see the notes after the results.", "structure": {"cell": {"a": 8.304, "b": 11.682, "c": 4.133}, "sites": [["Mn", "2a", 0, 0, 0], ["Sn", "2b", 0.5, 0, 0], ["Sn", "4f", 0.25, 0.25, 0.5], ["Se", "4h", 0.2286, 0, 0.5], ["Se", "4i", 0, 0.2377, 0]], "relaxed_in": "r²SCAN+rVV10", "starting_structure": "a calculated one from the Alexandria database"}, "values": {"mean_charges_e": {"Mn": 1.16, "Sn": 0.92, "Se": -0.98}, "mean_basin_volumes_Å3": {"Mn": 13.8, "Sn": 22.9, "Se": 29.5}}, "ground_state": {"method": "r²SCAN+rVV10", "program": "our DFT code", "energy_above_hull_meV_per_atom": 79, "magnetic_order": "antiferromagnetic"}, "notes_on_the_results": {"notes": ["The remaining notes are on the crystal's structure and ground state.", "The ground state's bands, in r²SCAN+rVV10, touch or overlap only slightly, and that functional can close a real gap."]}, "run_times": {"this_property": ["Our DFT code, r²SCAN+rVV10 single point with Bader charges (16 atoms, 216 k-points, spin-polarised): 2.2 min on 16 vCPUs (AMD EPYC)."]}}